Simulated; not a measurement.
{"formula": "Pb2Ir2O7", "space_group": "Fd-3m", "property": "refractive index and optical absorption", "method": {"name": "r²SCAN by independent particles, moved to HSE06's gap, without excitons, local fields, phonons or spin–orbit coupling", "program": "dft", "known_error": "In our tests on 54 crystals with direct gaps over 1.2 eV, it missed the refractive index measured below the gap by 3% on average, while Abbe numbers were about a quarter too high, and absorption near the edge was often only half the measured."}, "notes": ["If p, d or f levels of Pb and Ir form a band edge, spin–orbit coupling mixes them, which can brighten a weak or forbidden transition, though not one that parity forbids.", "The onsets share the error of HSE06's gap. We have no test on such crystals, and in our tests on nine compounds of Pd, Pt or Ir without moments, none an oxide, fluoride or chloride, HSE06 missed the measured gap by 0.3 eV on average, either way."], "caution": "Some of these results are doubtful; see the notes after them.", "values": {"refractive_index_at_long_wavelengths": 5.27, "electronic_permittivity": 27.8, "refractive_index_at_589_nm": 1.14, "abbe_number": null, "onset_of_direct_absorption_at_1_per_μm_eV": 0.79, "onset_above_band_gap_eV": 0.28, "onset_of_direct_absorption_at_10_per_μm_eV": 0.86, "direct_absorption_at_589_nm_per_μm": 68, "efficiency_of_an_ideal_solar_cell_0.5_μm_thick_by_direct_absorption_percent": 12.5}, "structure": {"origin_choice": 2, "cell": {"a": 10.273}, "sites": [["Pb", "16c", 0, 0, 0], ["Ir", "16d", 0.5, 0.5, 0.5], ["O", "8a", 0.125, 0.125, 0.125], ["O", "48f", 0.4207, 0.125, 0.125]], "relaxed_in": "r²SCAN", "starting_structure": "a calculated one from the Alexandria database"}, "ground_state": {"method": "r²SCAN", "program": "dft", "energy_above_hull_meV_per_atom": 0, "magnetic_order": "none"}, "notes_on_the_results": {"notes": ["Every transition is moved up by 0.29 eV, which makes the least direct gap 0.79 eV, as in HSE06. The band gap in HSE06 is 0.51 eV, and without phonons nothing is absorbed between the two.", "The transition across r²SCAN's least direct gap, at L, is weak: its Kane energy 2|p|²/m is 0.14 eV, as a mean over polarisations. That is summed over the 2 transitions within about 0.03 eV of the lowest. The first transition at that point whose mean Kane energy is 1 eV or more lies 0.54 eV higher. But absorption is strong just above that gap, so the transition across the least direct gap doesn't describe the edge.", "Up to 8 eV, the mean ε₂, smoothed by 0.1 eV, has peaks of 64 at 1.4 eV, 6.1 at 4.4 eV and 7.8 at 6.8 eV.", "Light of 589 nm lies above the direct gap, so the index there is the real part of a complex one, which we haven't tested and which can change fast with the wavelength. The index doesn't rise from 656 nm to 486, where it is 1.38 and 0.73, so it has no Abbe number.", "Sunlight (AM1.5G) offers 66.4 mA/cm² above the band gap of 0.51 eV, of which a film 500 nm thick on a mirror, with no reflection at its front, absorbs 54.7 by direct transitions. With only the radiative loss of a perfect absorber with that gap, a film's efficiency would be 12.5%.", "Where absorption is strong near so narrow a direct gap, a small error in that gap changes the index greatly, even at long wavelengths. So the index, the permittivity and any birefringence may be far off.", "Spin–orbit coupling, which is left out, narrows the least direct gap by 0.19 eV, and may move the onsets by as much. A solar cell's efficiency could be far from this one.", "The remaining notes are on the crystal's structure and ground state.", "In r²SCAN, a gap as narrow as this crystal's is often half the real one, or less."]}, "run_times": {"this_property": ["HSE06 single point with band energies, 2 runs (22 atoms, 4×4×4 k-mesh): 47 s (bands at 1 k-point) and 52 s (bands at 3 k-points) on 16 vCPUs (Intel Xeon).", "HSE06 single point (22 atoms, 4×4×4 k-mesh): 71 s on 16 vCPUs (Intel Xeon).", "r²SCAN single point with independent-particle optics (22 atoms, 5×5×5 k-mesh, 185 bands, k·p interpolation between the k-points): 1.7 min on 4 vCPUs (Intel Xeon).", "r²SCAN single point with independent-particle optics (22 atoms, 5×5×5 k-mesh, 1 k-point for the optics, 48 empty bands): 29 s on 4 vCPUs (Intel Xeon).", "Together these used 54 vCPU-minutes."]}}